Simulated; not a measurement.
{"formula": "YNi4ZnGa2", "space_group": "R-3m", "property": "electric field gradients and quadrupole couplings", "method": {"name": "r²SCAN", "program": "our DFT code", "known_error": "In our tests on 74 crystals, 83 quadrupole couplings of various elements lay typically 10% from the measured ones, and within 25% four times in five, though small ones can be far off."}, "notes": ["The gradients are for atoms at rest. Vzz is the tensor's principal value of largest size. A coupling is the size of eQVzz/h, for the isotope's tabulated quadrupole moment Q (Stone, IAEA, INDC(NDS)-0833, 2021). A site's number counts its element's sites in the structure's order."], "caution": "Some of these results are doubtful; see the notes after them.", "values": {"sites": {"Y": {"Vzz_1e21_V_per_m2": -3.72, "asymmetry": 0.0}, "Ni1": {"Vzz_1e21_V_per_m2": 0.72, "asymmetry": 0.0, "isotope": "61Ni", "quadrupole_coupling_size_MHz": 2.83, "highest_NQR_line_MHz": 1.41}, "Ni2": {"Vzz_1e21_V_per_m2": -1.1, "asymmetry": 0.0, "isotope": "61Ni", "quadrupole_coupling_size_MHz": 4.3, "highest_NQR_line_MHz": 2.15}, "Zn": {"Vzz_1e21_V_per_m2": -0.32, "asymmetry": 0.0, "isotope": "67Zn", "quadrupole_coupling_size_MHz": 0.951, "highest_NQR_line_MHz": 0.285}, "Ga": {"Vzz_1e21_V_per_m2": 6.72, "asymmetry": 0.0, "Vzz_axis": "along c (towards a neighbouring Ni)", "isotope": "69Ga", "quadrupole_coupling_size_MHz": 27.8, "highest_NQR_line_MHz": 13.9}}}, "structure": {"cell": {"a": 4.013, "c": 24.38}, "sites": [["Y", "3a", 0, 0, 0], ["Ni", "6c", 0, 0, 0.1317], ["Ni", "6c", 0, 0, 0.4053], ["Zn", "3b", 0, 0, 0.5], ["Ga", "6c", 0, 0, 0.2402]], "relaxed_in": "r²SCAN", "starting_structure": "a calculated one from the Alexandria database"}, "ground_state": {"method": "r²SCAN", "program": "our DFT code", "energy_above_hull_meV_per_atom": 92, "magnetic_order": "none"}, "notes_on_the_results": {"notes": ["By Löwdin's projections, Ga's p orbital along the axis of Vzz holds 0.92 electrons, and the two across it 0.96 each on average. These counts move charge from anions to cations, so they compare only between sites with like neighbours, and to about 0.03 electron. In our tests an imbalance of under 0.2 electron followed the gradient poorly.", "The gradient at Ni1 and Ni2 is less sure than the known error says. In our repeats of gradients over 0.3 × 10²¹ V/m² that passed our other checks, our DFT code's and VASP's sizes differed by over a quarter at 17 of 48 sites of Ni and 12 of 44 of Ir, against 4% of all others.", "At Y, Ni1, Ni2 and Zn, a coarser mesh of k-points may change the gradient by up to a quarter, or by 0.04 × 10²¹ V/m² where it is small."]}, "run_times": {"this_property": ["Our DFT code, r²SCAN single point with electric field gradients, 2 runs (8 atoms): 14 s (4,000 k-points) and 20 s (2,048 k-points) on 16 vCPUs.", "Our DFT code, r²SCAN single point (8 atoms, 800 k-points): 33 s on 4 vCPUs (Intel Xeon).", "Together these used 11 vCPU-minutes."]}}